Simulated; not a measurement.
{"formula": "GaAl3P4", "space_group": "P-43m", "property": "a dopant's or impurity's charge states, levels and formation energy", "of": {"defect": "Sc on Ga's site"}, "series": ["Guests on Ga's site in GaAl3P4 (P-43m)", "Sc on Ga's site in different crystals"], "results": {"r²SCAN": {"method": {"name": "r²SCAN supercell at one k-point, searched from several starting structures in PBEsol, corrected for its size, and set against HSE06's band edges, with the energies of the states that are stable or nearly so from a larger supercell of 96 atoms", "program": "VASP 6.6.1 for the supercells and the alignment of the band edges, and our DFT code for the host's permittivities, gap in HSE06 and competing phases, with our own scripts for the search, the relaxations and the size correction", "known_error": "As it's run here, against 16 measured levels of s and p elements on a site (12 in Si or Ge), this method was 0.09 eV off on average, or 7% of the gap (34% at worst), where guessing mid-gap is 31% off. That passed our mark. It gave no value for 2 more. The tests of the method as it's run here weren't blind: the calculation, and our rules for which values count, were refined after results on those cases had been seen, though nothing was fitted to them. Formation energies were checked only for 8 interstitial 3d metals in Si, and were 0.43 eV (16%) from measured ones on average, and mostly too low.", "formation_energies": "They are VASP's, all lowered by 0.01 eV, which is our DFT code's difference from it on single points at a charge of 0, each with its own elements. That is because VASP's PAW files here are lighter."}, "values": {"host_band_gap_in_HSE06_eV": 2.31, "stable_charges": [0], "transition_levels": [], "formation_energy_with_fermi_level_at_valence_band_top_eV": {"0": 1.61, "-1": 4.37}, "formation_energy_with_fermi_level_in_mid_gap_eV": 1.61, "growth_for_these_energies": {"favours_the_defect": "most", "chemical_potentials_from_elements_at_0_K_eV": {"Sc": -3.39, "Ga": -1.05}, "in_equilibrium_with": ["solid GaP from the Materials Project", "solid ScP from the Materials Project"]}}, "bader_charges": {"method": "Bader's partition of r²SCAN's density in our DFT code, on VASP's structures and spins, in units of e. They are usually much smaller than formal charges.", "by_the_cell's_charge": {"0": {"guest": 1.73, "atom_that_it_replaces": 0.93, "nearest_neighbours": [{"element": "P", "count": 4, "mean_charge": -2.1, "in_the_perfect_crystal": -1.89}]}}}, "second_code": {"method": "Our DFT code repeated the stable states in r²SCAN as single points on VASP's structures and spins, with its own PAW files and its own energies of the elements. It then searched each for a lower electronic state, with the spin free and the atoms held. The structures, the band edges, any change in a larger supercell and any hydrogen-like estimate are taken from the first calculation, so those aren't checked.", "formation_energy_from_the_elements_in_mid_gap": {"VASP_eV": -0.72, "dft_eV": -0.73, "difference_as_percent": -2.0}, "search_by_charge": {"0": "It found no state more than 0.05 eV lower."}}}, "HSE06": {"method": {"name": "HSE06 supercell at one k-point, with the atoms relaxed from where r²SCAN left them after a search in PBEsol, and corrected for its size, with r²SCAN's changes of energy in a larger supercell of 96 atoms", "program": "Our DFT code, after the semilocal runs in VASP 6.6.1, with our own scripts for the search, the relaxations and the size correction", "known_error": "As it's run here, against 18 measured levels of s and p elements on a site (13 in Si or Ge), this method was 0.08 eV off on average, or 9% of the gap (36% at worst), and mostly too high, where guessing mid-gap is 32% off. That passed our mark. The tests of the method as it's run here weren't blind: the calculation, and our rules for which values count, were refined after results on those cases had been seen, though nothing was fitted to them."}, "values": {"host_band_gap_eV": 2.31, "stable_charges": [0], "transition_levels": []}}, "DD-RSH-CAM": {"method": {"name": "DD-RSH-CAM supercell at one k-point, with the atoms relaxed from where r²SCAN left them after a search in PBEsol, and corrected for its size, with r²SCAN's changes of energy in a larger supercell of 96 atoms", "program": "Our DFT code, after the semilocal runs in VASP 6.6.1, with our own scripts for the search, the relaxations and the size correction", "known_error": "As it's run here, against 16 measured levels of s and p elements on a site (13 in Si or Ge), this method was 0.10 eV off on average, or 10% of the gap (42% at worst), and mostly too high, where guessing mid-gap is 31% off. That passed our mark. It gave no value for 2 more. The tests of the method as it's run here weren't blind: the calculation, and our rules for which values count, were refined after results on those cases had been seen, though nothing was fitted to them."}, "values": {"host_band_gap_eV": 2.46, "stable_charges": [0], "transition_levels": []}}}, "agreement": "The functionals r²SCAN, HSE06 and DD-RSH-CAM agree that this defect stays neutral, with no donor or acceptor level. These results aren't independent: the hybrids start from r²SCAN's structures and spins, or from each other's, and try no other charge, and r²SCAN takes HSE06's band edges.", "formation_energy_from_the_elements_in_mid_gap": {"about": "The guest comes from its element at 0 K, and any atom that it replaces returns to its own, so no compound limits their chemical potentials. The Fermi level is in the middle of HSE06's gap, and each method has its own lowest charge there. The elements have r²SCAN's structures and magnetic orders in each method, but for weak moments and moves worth under 0.05 eV, and any change that r²SCAN found in a larger supercell is added in each. Unless it's noted otherwise, the r²SCAN and rev-vdW-DF2 values are VASP's, shifted by our DFT code's difference from it on single points in r²SCAN. The HSE06 value comes from the same code and supercells as its levels, with no dispersion forces. The rev-vdW-DF2 value comes from single points in VASP on r²SCAN's structures and spins, at each charge within 0.5 eV of the lowest in r²SCAN. HSE06's and rev-vdW-DF2's formation energies haven't been checked against measurements. HSE06's value rests on elemental Sc, and a hybrid is poorly suited to a metal with partly filled d bands.", "r²SCAN": {"program": "VASP, shifted towards our DFT code", "charge": 0, "energy_eV": -0.73}, "HSE06": {"program": "our DFT code", "charge": 0, "energy_eV": -0.74, "by_charge_with_fermi_level_at_valence_band_top_eV": {"0": -0.74}}, "rev-vdW-DF2": {"program": "VASP, shifted towards our DFT code", "charge": 0, "energy_eV": -0.55}, "agreement": {"on_the_sign": "they agree", "spread_eV": 0.19, "spread_as_percent_of_the_mean_size": 28}}, "explaining_quantities": {"about": "These are for the first supercell, and the charges that came out stable, except those whose energy is only an estimate. Each functional relaxes from the last one's structure, and stops once it's predicted to gain under 8 meV more (16 in r²SCAN, after its first step), so distances may be a few hundredths of an Å off its own minimum, or still the last one's. One k-point can split bonds that should be equal, by as much as 6% for a soft centre in a narrow gap, and so a splitting of that size doesn't show a real distortion. A guest's move off its site may be false too. Orbitals are Kohn–Sham ones at the supercell's one k-point, which misses the band edges, and count from that functional's own valence-band top with no correction for the cell's charge, so they aren't transition levels. The nearest atoms needn't all be bonded.", "host_band_edges_on_r²SCAN's_structure_with_the_mean_potentials_aligned": {"r²SCAN": {"valence_band_top_eV": 0.0, "conduction_band_bottom_eV": 1.94}, "HSE06": {"valence_band_top_eV": -0.29, "conduction_band_bottom_eV": 2.02}}, "host_static_permittivity_in_r²SCAN_principal_values": [10.0, 10.0, 10.0], "r²SCAN": {"moments_and_shares": "within VASP's atomic spheres", "nearest_atoms_of_the_replaced_atom_Å": {"P": [2.37, 2.37, 2.37, 2.37]}, "by_charge": {"0": {"nearest_atoms_Å": {"P": [2.53, 2.54, 2.54, 2.54]}, "guest_off_its_site_Å": 0.01, "largest_move_of_a_host_atom_Å": 0.17, "the_cell's_moment_μB": 0, "highest_filled_orbital": {"eV": -0.48, "percent_on_the_guest": 9}, "lowest_empty_orbital": {"eV": 2.29, "percent_on_the_guest": 43}}}}, "HSE06": {"moments_and_shares": "Hirshfeld's and Voronoi's, in our DFT code", "nearest_atoms_of_the_replaced_atom_Å": {"P": [2.37, 2.37, 2.37, 2.37]}, "by_charge": {"0": {"nearest_atoms_Å": {"P": [2.51, 2.51, 2.51, 2.51]}, "guest_off_its_site_Å": 0.01, "largest_move_of_a_host_atom_Å": 0.15, "the_cell's_moment_μB": 0, "highest_filled_orbital": {"eV": -0.54, "percent_on_the_guest": 3}, "lowest_empty_orbital": {"eV": 2.71, "percent_on_the_guest": 10}}}}, "DD-RSH-CAM": {"moments_and_shares": "Hirshfeld's and Voronoi's, in our DFT code", "nearest_atoms_of_the_replaced_atom_Å": {"P": [2.38, 2.38, 2.38, 2.38]}, "by_charge": {"0": {"nearest_atoms_Å": {"P": [2.52, 2.52, 2.52, 2.52]}, "guest_off_its_site_Å": 0.01, "largest_move_of_a_host_atom_Å": 0.14, "the_cell's_moment_μB": 0, "highest_filled_orbital": {"eV": -0.53, "percent_on_the_guest": 4}, "lowest_empty_orbital": {"eV": 2.88, "percent_on_the_guest": 8}}}}}, "structure": {"host": {"relaxed_in": "r²SCAN", "relaxed_by": "our DFT code", "cell": {"a": 5.473}, "sites": [["Ga", "1a", 0, 0, 0], ["Al", "3c", 0, 0.5, 0.5], ["P", "4e", 0.2502, 0.2502, 0.2502]], "starting_structure": "an ordered model of a disordered alloy, made by putting other elements into a structure from the Materials Project or the Crystallography Open Database and relaxing it with the learned potential PET-OMat"}, "defect_in_r²SCAN": {"supercell_vectors_Å": [[-5.473, -5.473, 5.473], [-5.473, 5.473, 5.473], [-5.473, 0.0, -10.945]], "the_16_nearest_atoms_from_the_guest_by_charge_Å": {"0": [["P", 1.47, 1.46, 1.46], ["P", -1.46, 1.45, -1.47], ["P", -1.45, -1.49, 1.45], ["P", 1.45, -1.48, -1.46], ["Al", -2.76, -0.02, 2.75], ["Al", 0.01, 2.76, 2.76], ["Al", 2.76, -0.02, -2.76], ["Al", -2.77, 2.76, -0.01], ["Al", 0.0, 2.76, -2.77], ["Al", 2.77, 2.76, 0.0], ["Al", 2.77, -0.01, 2.77], ["Al", -2.76, -0.01, -2.78], ["Al", 0.01, -2.78, 2.76], ["Al", -2.76, -2.78, -0.01], ["Al", 2.77, -2.78, 0.0], ["Al", 0.0, -2.78, -2.77]]}}}, "notes": {"on all the methods": ["Charges from +2 to −2 were calculated, in a supercell of 48 atoms whose images lie 9.5 Å apart. There, at one mean-value k-point, away from Γ, VASP relaxed 26 defect structures with PBEsol, and then, with r²SCAN, the best at each charge that the defect held. A relaxation stops, often at its first step in the second functional, once it is predicted to gain under 4 meV more in the first or 8 meV in the second (16 after its first step), and that gain is counted. One that runs out of steps may have up to 50 meV left. The size correction (after Kumagai and Oba) uses a static permittivity of 10.0. Of the structures in PBEsol, 8 began from random distortions, at charges of 0 and −1. Where PBEsol left other forms near the best there, the lowest few were relaxed in r²SCAN too. Last, one in PBEsol began from the best structure of a nearby charge. That stage found no clearly lower state that is counted.", "An electron that might trap itself beside it wasn't sought.", "Only the nearest neighbours are listed, so longer bonds may be left out.", "Every value leaves out spin–orbit coupling, which in r²SCAN narrows the host's gap by 0.02 eV (1%).", "The host was relaxed with its symmetry kept. On a coarser k-mesh that both codes took, VASP's gap with the supercell's PAW files differs from our DFT code's in HSE06 by +0.003 eV (+0.1%), and in DD-RSH-CAM by +0.009 eV (+0.4%).", "DD-RSH-CAM's share of exact exchange comes from the electronic permittivity in r²SCAN, and wasn't made self-consistent. Fitted to the screening in the random-phase approximation on r²SCAN's bands, its inverse range is 1.24 Å⁻¹.", "The search can still miss a lower structure. In 91 settled defects of a random sample, twelve further random starting structures at each charge that they held lowered the least energy at some Fermi level by over 0.1 eV in 11, in r²SCAN's first supercell. The median of those falls was 0.4 eV (17% of the gap), and the largest 1.9 eV. Counting unstable charges too, 27 of 424 states fell by over 0.1 eV. This record's values include no such further random structures.", "To scale any error here, 0.1 eV is 4.3% of this crystal's gap in HSE06. The tests and other runs of ours that the methods' notes cite mostly used earlier builds of the programs."], "on r²SCAN": ["Aligned by the mean electrostatic potential, HSE06's valence-band top lies 0.29 eV below r²SCAN's, and its conduction-band bottom 0.08 eV above r²SCAN's, whose gap is 1.94 eV with the supercell's settings. Unless it is said below, a deep level stays put while those edges move, so its depth changes by that edge's shift.", "With r²SCAN, VASP also relaxed the states that are stable or nearly so in a larger supercell, of 96 atoms whose images lie 13.4 Å apart, and corrected them likewise. That changed their energies by +0.01 eV at 0. The results include those changes, while the structures are the first cell's. Any other charge takes the change of the nearest one that was repeated. Counting from the valence-band top, the first cell alone gave no level in the gap.", "The defect is neutral at every Fermi level, with no level in the gap. No negative state was found to be stable in the gap (though the crossing (0/−1) lies only 0.45 eV inside the conduction band).", "At a charge of 0, it has 4 P at 2.54 Å, where Ga had 4 P at 2.37 Å.", "These energies put the crystal 3 meV per atom above its competing phases of other formulas, which is within the functional's error, so it is taken as level with them, which narrows the chemical potentials' range or fixes them.", "Where Sc has a partly filled d or f shell, its levels are less sure, since r²SCAN misplaces such a shell.", "With the Fermi level at the valence-band top, the formation energy is 3.65 eV at a charge of +2 and 7.40 eV at −2. By these runs those charges are never stable, and in a larger cell the defect may not keep them.", "At a charge of −1, where it isn't stable, the last carriers may be the band's own, which only so small a cell holds near the defect.", "The chemical potentials rest on energies at 0 K in r²SCAN, by our DFT code, of the elements, the host and any competing phases, each relaxed within its symmetry and searched for lower magnetic states in small cells. Those phases were picked from lists of known and predicted crystals by earlier calculations and learned potentials' estimates, so one may have been missed. Unmeasured cells that seem to be only the host with a little of the guest weren't counted.", "The formation energy depends only on the difference between the two chemical potentials, and other pairs may give the same."], "on HSE06": ["Our DFT code then relaxed the perfect cell and four of the defect's structures in HSE06, on the same lattice. The perfect cell's atoms hardly moved. The valence-band top and the gap of 2.31 eV are HSE06's by our DFT code for the crystal's own cell, whose atoms were relaxed likewise, but on a k-mesh and with its symmetry kept. That hardly changed the gap.", "At each structure's end our DFT code searched for a lower electronic state, with the net spin free. The atoms were held in that search, so it can miss a state that is lower only once they have moved. For the states that count it found none more than 0.03 eV lower.", "With r²SCAN, VASP also relaxed the states that are stable or nearly so in a larger supercell, of 96 atoms whose images lie 13.4 Å apart, and corrected them likewise. That changed their energies by +0.01 eV at 0. HSE06 wasn't run in that cell, and its energies at those charges are given the same changes. Any other charge takes the change of the nearest one that was repeated.", "The defect is neutral at every Fermi level, with no level found in the gap. No positive state was found to be stable in the gap. No negative state was found to be stable in the gap (though the crossing (0/−1) lies only 0.37 eV inside the conduction band).", "Counting from the valence-band top, the study from r²SCAN's energies, in the same gap, has no level in the gap.", "At a charge of 0, it has 4 P at 2.51 Å, where Ga had 4 P at 2.37 Å.", "The defect's own relaxation in HSE06 gained 0.02 eV at +2, 0.01 eV at 0, 0.01 eV at −1 and 0.01 eV at −2.", "Where Sc has a partly filled d or f shell, its levels are less sure, since its starting structures and spins come from semilocal functionals, and a hybrid too can misplace such a shell."], "on DD-RSH-CAM": ["Our DFT code then relaxed the perfect cell and four of the defect's structures in DD-RSH-CAM, on the same lattice. The perfect cell's atoms moved by up to 0.01 Å, which gained 0.01 eV, and the defect's structures were given the same moves beforehand. The valence-band top and the gap of 2.46 eV are DD-RSH-CAM's by our DFT code for the crystal's own cell, whose atoms were relaxed likewise, but on a k-mesh and with its symmetry kept. That widened the gap by 0.01 eV. DD-RSH-CAM's share of exact exchange falls from 100% at short range to 13% at long range, which is the inverse of the crystal's electronic permittivity, and is half way between at 0.4 Å.", "At each structure's end our DFT code searched for a lower electronic state, with the net spin free. The atoms were held in that search, so it can miss a state that is lower only once they have moved. For the states that count it found none more than 0.03 eV lower.", "With r²SCAN, VASP also relaxed the states that are stable or nearly so in a larger supercell, of 96 atoms whose images lie 13.4 Å apart, and corrected them likewise. That changed their energies by +0.01 eV at 0. DD-RSH-CAM wasn't run in that cell, and its energies at those charges are given the same changes. Any other charge takes the change of the nearest one that was repeated.", "The defect is neutral at every Fermi level, with no level found in the gap. No positive state was found to be stable in the gap. No negative state was found to be stable in the gap (though the crossing (0/−1) lies only 0.29 eV inside the conduction band).", "Counting from the valence-band top, the study from r²SCAN's energies, in HSE06's gap of 2.3 eV, has no level in the gap.", "At a charge of 0, it has 4 P at 2.52 Å, where Ga had 4 P at 2.38 Å.", "The defect's own relaxation in DD-RSH-CAM gained 0.02 eV at +2, 0.02 eV at 0, 0.02 eV at −1 and 0.03 eV at −2.", "Where Sc has a partly filled d or f shell, its levels are less sure, since its starting structures and spins come from semilocal functionals, and a hybrid too can misplace such a shell."]}, "run_times": ["HSE06 single point, with a search for lower states, in our DFT code (48 atoms): 61 s on 8 vCPUs (AMD EPYC).", "HSE06 relaxation, with a search for lower states, in our DFT code, 5 runs (48 atoms): 26 to 218 s each on 8 vCPUs (AMD EPYC, Intel Xeon).", "HSE06 band edges of the host in our DFT code (8 atoms): 6 s on 16 vCPUs (AMD EPYC).", "HSE06 relaxation of the host's own cell in our DFT code (8 atoms): 13 s on 8 vCPUs (AMD EPYC).", "HSE06 band edges of the host in our DFT code (8 atoms): 11 s on 8 vCPUs (AMD EPYC).", "DD-RSH-CAM single point, with a search for lower states, in our DFT code (48 atoms): 70 s on 8 vCPUs (AMD EPYC).", "DD-RSH-CAM relaxation, with a search for lower states, in our DFT code, 5 runs (48 atoms): 40 to 449 s each on 8 vCPUs (AMD EPYC, Intel Xeon).", "DD-RSH-CAM band edges of the host in our DFT code (8 atoms): 5 s on 16 vCPUs (AMD EPYC).", "DD-RSH-CAM relaxation of the host's own cell in our DFT code (8 atoms): 17 s on 8 vCPUs (AMD EPYC).", "DD-RSH-CAM band edges of the host in our DFT code (8 atoms): 25 s on 8 vCPUs (Intel Xeon).", "HSE06 single point of a reference in our DFT code, 2 runs (2 to 4 atoms): 18 to 23 s each on 8 vCPUs (AMD EPYC).", "r²SCAN single point, with a search for lower states, in our DFT code, 2 runs (48 atoms): 26 to 40 s each on 8 vCPUs (AMD EPYC, Intel Xeon).", "r²SCAN single point of a reference in our DFT code, 2 runs (2 to 4 atoms): 6 to 7 s each on 8 vCPUs (AMD EPYC)."]}